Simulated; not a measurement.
{"formula": "InAlN2", "space_group": "Pna2_1", "property": "vacancy", "of": {"defect": "Al vacancy", "charge": 0}, "method": {"name": "r²SCAN supercell, relaxed in a fixed cell", "program": "dft", "known_error": "In 25 pure metals the vacancy's energy was 0.3 eV from the measured one on average and up to 1.1 eV off, and five vacancies other than O's in compounds with a gap were 0.2 to 1.1 eV too low; no alloy or metallic compound was checked, and of magnetic compounds only two oxides, whose O vacancies were 0.3 and 0.9 eV too high."}, "notes": ["It is in a supercell of 64 atoms that repeats every 10.3 Å.", "In the compound the chemical potential of Al is at most its element's, and wherever it is lower, the vacancy costs less by as much.", "Only the neutral defect was calculated, though in a crystal with a gap a charged one may cost less.", "The remaining notes are on the crystal's structure and ground state.", "The gap in r²SCAN is typically 20 to 30% too narrow, by our tests."], "values": {"formation_energy_with_its_atom_put_in_its_element_eV": 9.73, "the_same_with_no_atom_moved_eV": 10.47, "element_as": "fcc Al (space group Fm-3m)", "change_of_net_moment_muB": 3.0}, "structure": {"cell": {"a": 5.714, "b": 6.646, "c": 5.359}, "sites": [["In", "4a", 0.0908, 0.1235, 0], ["Al", "4a", 0.0761, 0.6256, 0.0028], ["N", "4a", 0.0596, 0.6032, 0.3545], ["N", "4a", 0.1042, 0.147, 0.4061]], "relaxed_in": "r²SCAN", "starting_structure": "a calculated one from the Materials Project"}, "ground_state": {"method": "r²SCAN", "program": "dft", "energy_above_hull_meV_per_atom": 14, "magnetic_order": "none"}, "notes_on_the_results": {"notes": ["Relaxing moves the nearest atoms: 4 N by 0.17 to 0.30 Å outwards.", "The crystal's gap in r²SCAN is 2.04 eV, and the vacancy leaves 1.0 electrons in it, about 0.5 eV above the valence band, and 3.0 empty states in it, about 1.4 eV above the valence band.", "A learned potential (PET-OMat) gave DFT its first guess. It also pushed the atoms around this vacancy to look for other minima, and the lowest that it reached in that way led DFT to a higher form. From the undistorted crystal, DFT reached the same energy. Four further starting structures for DFT had a new bond between two of the vacancy's anions. Those gave no clearly lower form. Also relaxed: the same site from a pushed guess, 0.11 eV higher (its largest move is N's 2.04 Å, its shortest new contact is N–N at 1.41 Å and its highest filled level lies about 1.2 eV above the valence band); the same site from a starting structure with bonded anions, 0.51 eV higher (its largest move is N's 1.93 Å, its shortest new contact is N–N at 1.42 Å and its highest filled level lies about 1.3 eV above the valence band); the same site from a starting structure with bonded anions, 0.98 eV higher (its largest move is N's 1.09 Å, its shortest new contact is N–N at 1.32 Å and its highest filled level lies about 1.2 eV above the valence band); the same site from a starting structure with bonded anions, 1.23 eV higher; the same site from a starting structure with bonded anions, 2.07 eV higher."]}, "run_times": {"this_property": ["The learned potential PET-OMat, relaxations of a supercell with a vacancy (63 atoms, 1 defect position): 45 s on 16 vCPUs (Intel Xeon).", "r²SCAN relaxation in a fixed cell, 15 runs (2×2×2 k-mesh): from 24 s (63 atoms, 5 steps) to 2.0 min (63 atoms, spin-polarised, 5 steps) on 16 vCPUs, summing to 12 min.", "r²SCAN single point, 19 runs (63 atoms, spin-polarised): from 20 s (2×2×2 k-mesh) to 90 s (3×3×3 k-mesh) on 16 vCPUs (AMD EPYC), summing to 10 min.", "r²SCAN single point, 2 runs (16 atoms): 6 s (32 k-points) and 14 s (108 k-points) on 4 vCPUs (Intel Xeon Platinum 8488C).", "Together these used 6.0 vCPU-hours.", "Its runs, timed or not, include those on the perfect crystal, but not any shared ones behind its element's energy."]}}